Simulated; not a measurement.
{"formula": "Zr3Cu5Al6", "space_group": "Pmmn", "property": "plasma frequency and Fermi velocity", "method": {"name": "r²SCAN", "program": "The DFT code and BoltzTraP2 26.3.1", "known_error": "In our tests on 28 metals, its plasma frequencies missed the measured ones by 13% in the median and were mostly too high, most of all in the magnets Fe and FeSn, at 1.7 and 2.6 times the measured."}, "notes": ["BoltzTraP2 interpolated the bands from 1488 irreducible k-points. The sums over the Fermi surface are at 300 K, without spin–orbit coupling. The plasma frequency is Drude's, unscreened. All electrons are taken to have one mean free path λ, which isn't calculated. Correlations that make electrons heavier are left out.", "These are the figures of the magnetic order that is given, and can change much with that order."], "caution": "The crystal's structure or ground state is in some doubt; see the notes after the results.", "values": {"plasma_frequency_eV": 2.46, "rms_fermi_velocity_1e5_m_per_s": 2.58, "resistivity_times_mean_free_path_1e-16_ohm_m2": 23.6, "lowest_plasma_frequency_eV": 1.9, "highest_plasma_frequency_eV": 2.85, "resistivity_times_mean_free_path_along_best_axis_1e-16_ohm_m2": 18.5, "resistivity_times_mean_free_path_along_worst_axis_1e-16_ohm_m2": 32.0, "spin_polarisation_of_current_percent": 2}, "structure": {"origin_choice": 2, "cell": {"a": 4.043, "b": 11.964, "c": 8.973}, "sites": [["Zr", "2a", 0.25, 0.25, 0.2452], ["Zr", "4e", 0.25, 0.5471, 0.2519], ["Cu", "2a", 0.25, 0.25, 0.7317], ["Cu", "4e", 0.25, 0.1271, 0.9655], ["Cu", "4e", 0.25, 0.5982, 0.6285], ["Al", "2b", 0.25, 0.75, 0.0778], ["Al", "2b", 0.25, 0.75, 0.4464], ["Al", "4e", 0.25, 0.0978, 0.5228], ["Al", "4e", 0.25, 0.5787, 0.8989]], "relaxed_in": "r²SCAN", "starting_structure": "a calculated one from the Alexandria database"}, "ground_state": {"method": "r²SCAN", "program": "dft", "energy_above_hull_meV_per_atom": 50, "magnetic_order": "ferromagnetic", "kind_of_order_is_decided_in_this_method": false}, "notes_on_the_results": {"notes": ["The plasma frequency is 2.85 eV along a, 2.54 along b and 1.90 along c, with a root mean square of 2.46.", "The resistivity times λ is 18.5 × 10⁻¹⁶ Ω m² along a, 23.9 along b and 32.0 along c, with a harmonic mean of 23.6.", "The mean plasma frequency is 1.76 eV for the majority spin and 1.72 eV for the minority spin, which add in squares. In these sums the two spins have 0.32 and 0.22 states per eV and atom, with root-mean-square velocities of 2.38 and 2.85 × 10⁵ m/s. With one relaxation time, the current's spin polarisation is 2%, in favour of the majority spin.", "The remaining notes are on the crystal's structure and ground state.", "The magnetic order is undecided, since the lowest states are too close to rank with confidence. DFT often gives a metal weak moments that the real one lacks, so this one's may not be real."]}, "run_times": {"this_property": ["r²SCAN single point with band energies, 20 runs (28 atoms, 192 k-points, spin-polarised): from 80 s (bands at 40 k-points) to 5.2 min (bands at 248 k-points) on 16 vCPUs (Intel Xeon), summing to 58 min.", "BoltzTraP2, band interpolation and Boltzmann transport, 5 runs (28 atoms, 28 bands): from 6 s (40 irreducible k-points) to 15 s (1,488 irreducible k-points) on 4 vCPUs (AMD EPYC), summing to 39 s.", "Together these used 15 vCPU-hours."]}}